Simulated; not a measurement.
{"formula": "Mg2C", "space_group": "Fm-3m", "property": "Raman spectrum", "method": {"name": "harmonic modes at Γ, from force constants, Born charges and Raman tensors by perturbation theory in r²SCAN, with Placzek's formula for a powder's areas at 532 nm and 300 K, off resonance", "program": "The DFT code, with our own scripts for the modes, their symmetries and their areas", "known_error": "In our tests on 40 insulators, half of 110 measured Raman lines were met within 1.4%, and nine in ten within 7%; the line of largest area was the one that is measured strongest in 8 of 10 crystals (whose spectra we took from memory), and no efficiency was set against a measured one."}, "notes": ["The remaining notes are on the crystal's structure and ground state.", "The gap in r²SCAN is typically 20 to 30% too narrow, by our tests."], "caution": "Some of these results are doubtful; see the notes after them.", "values": {"lines_allowed_by_symmetry": 1, "strongest_line_cm-1": 381, "strongest_line_percent_of_area": 100, "strongest_line_efficiency_1e-9_per_cm_per_sr": 130, "total_efficiency_1e-9_per_cm_per_sr": 130, "lines": [{"frequency_cm-1": 381, "symmetry": "T2g", "area_percent_of_strongest": 100, "kinetic_energy_and_motion": "Mg 100%"}], "optical_modes_by_where_symmetry_allows_them": {"Raman": "T2g", "infrared": "T1u"}, "mean_electronic_permittivity": 7.74}, "structure": {"cell": {"a": 5.422}, "sites": [["Mg", "8c", 0.25, 0.25, 0.25], ["C", "4a", 0, 0, 0]], "relaxed_in": "r²SCAN", "starting_structure": "a calculated one from the Materials Cloud three-dimensional crystals database, as copied in the data set Massive Atomic Diversity"}, "ground_state": {"method": "r²SCAN", "program": "dft", "energy_above_hull_meV_per_atom": 161, "magnetic_order": "none"}, "notes_on_the_results": {"notes": ["With a least direct gap of only 1.96 eV in r²SCAN, the Raman strengths are rough, and in our test a gap of 1.2 eV gave ZnO the wrong strongest line. They grow fast as a gap narrows, so any error in the gap shows in them, and a laser of 2.33 eV that is near the real gap, or above it, gives other strengths, by resonance.", "A separate calculation of its harmonic spectrum, by frozen waves, found no imaginary mode at its own wavevectors."]}, "run_times": {"this_property": ["r²SCAN DFPT Γ-point phonons, permittivity and Born charges with their ground state (3 atoms, 7×7×7 k-mesh, further k-points of its own for the field's response): 9 s on 4 vCPUs (AMD EPYC).", "r²SCAN DFPT Raman tensors and χ⁽²⁾ with their ground state (3 atoms, 6×6×6 k-mesh, 10×10×10 k-mesh for the density and further k-points of its own for the field's response): 18 s on 16 vCPUs (AMD EPYC).", "Together these used 5.4 vCPU-minutes."]}}